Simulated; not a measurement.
{"formula": "WNi12Sn3", "space_group": "P4/mmm", "property": "plasma frequency and Fermi velocity", "method": {"name": "r²SCAN", "program": "The DFT code and BoltzTraP2 26.3.1", "known_error": "In our tests on 28 metals, its plasma frequencies missed the measured ones by 13% in the median and were mostly too high, most of all in the magnets Fe and FeSn, at 1.7 and 2.6 times the measured."}, "notes": ["BoltzTraP2 interpolated the bands from 110 irreducible k-points. The sums over the Fermi surface are at 300 K, without spin–orbit coupling. The plasma frequency is Drude's, unscreened. All electrons are taken to have one mean free path λ, which isn't calculated. Correlations that make electrons heavier are left out."], "structure": {"cell": {"a": 3.671, "c": 14.625}, "sites": [["W", "1a", 0, 0, 0], ["Ni", "1c", 0.5, 0.5, 0], ["Ni", "1d", 0.5, 0.5, 0.5], ["Ni", "2h", 0.5, 0.5, 0.244], ["Ni", "4i", 0, 0.5, 0.1163], ["Ni", "4i", 0, 0.5, 0.373], ["Sn", "1b", 0, 0, 0.5], ["Sn", "2g", 0, 0, 0.2488]], "relaxed_in": "r²SCAN", "starting_structure": "a calculated one from the Alexandria database"}, "values": {"plasma_frequency_eV": 2.15, "rms_fermi_velocity_1e5_m_per_s": 1.78, "resistivity_times_mean_free_path_1e-16_ohm_m2": 21.0, "lowest_plasma_frequency_eV": 1.18, "highest_plasma_frequency_eV": 2.5, "resistivity_times_mean_free_path_along_best_axis_1e-16_ohm_m2": 15.6, "resistivity_times_mean_free_path_along_worst_axis_1e-16_ohm_m2": 67.7}, "ground_state": {"method": "r²SCAN", "program": "dft", "energy_above_hull_meV_per_atom": 24, "magnetic_order": "none"}, "notes_on_the_results": {"notes": ["The plasma frequency is 2.50 eV in the ab plane and 1.18 along c, with a root mean square of 2.15. On their own k-mesh, these sums have 0.69 states per eV and atom at the Fermi level.", "The resistivity times λ is 15.6 × 10⁻¹⁶ Ω m² in the ab plane and 67.7 along c, with a harmonic mean of 21.0."]}, "run_times": {"this_property": ["r²SCAN single point with band energies, 3 runs (16 atoms, 256 k-points): from 9 s (bands at 56 k-points) to 25 s (bands at 320 k-points) on 16 vCPUs, summing to 51 s.", "BoltzTraP2, band interpolation and Boltzmann transport, 2 runs (16 atoms, 15 bands): 3 s (110 irreducible k-points) and 4 s (56 irreducible k-points) on 4 vCPUs (Intel Xeon).", "Together these used 14 vCPU-minutes."]}}